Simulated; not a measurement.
{"formula": "Ba3Si2B6O16", "space_group": "P-1", "property": "core-level binding energy in X-ray photoemission", "of": {"line": "O 1s"}, "method": {"name": "HSE06 without the valence electrons' spin–orbit coupling, with a core electron taken out of one atom in a supercell of 54 atoms, and the valence electrons relaxed (ΔSCF)", "program": "dft", "known_error": "In our tests without moments, this calculation in HSE06 missed 25 measured lines of B to Ti by 0.45 eV on average, mostly on the low side."}, "notes": ["The hole leaves the supercell charged. The DFT code adds 0.84 eV for its periodic images, with the electrons' permittivity of 2.8 to 2.9 that it gives in r²SCAN.", "Counted from the valence band's top, an energy tells as much of that top as of the atom's charge, and a spectrum that is counted from the Fermi level would lie higher.", "The sites of O are numbered as the structure lists them, and a value without a site is the mean over its atoms.", "The energies are the calculation's own, with no measured line to set their scale. In the supercell, the DFT code's search for a lower state of the electrons was off. Satellites, vibrations and surfaces are left out.", "The remaining notes are on the crystal's structure and ground state.", "The gap in r²SCAN is typically 20 to 30% too narrow, by our tests."], "structure": {"cell": {"a": 5.032, "b": 7.572, "c": 8.547, "alpha": 77.17, "beta": 77.73, "gamma": 87.36}, "sites": [["Ba", "1a", 0, 0, 0], ["Ba", "2i", 0.1211, 0.5798, 0.7341], ["Si", "2i", 0.2589, 0.1738, 0.5595], ["B", "2i", 0.3167, 0.7597, 0.296], ["B", "2i", 0.469, 0.3047, 0.9755], ["B", "2i", 0.4787, 0.0916, 0.253], ["O", "2i", 0.0287, 0.7267, 0.3888], ["O", "2i", 0.2003, 0.3242, 0.9943], ["O", "2i", 0.2786, 0.972, 0.6724], ["O", "2i", 0.2847, 0.1783, 0.3665], ["O", "2i", 0.3551, 0.6391, 0.1784], ["O", "2i", 0.3655, 0.9451, 0.2048], ["O", "2i", 0.4041, 0.7715, 0.8954], ["O", "2i", 0.4987, 0.7057, 0.4147]], "relaxed_in": "r²SCAN", "starting_structure": "a measured one from the Crystallography Open Database"}, "values": {"binding_energy_from_the_valence_band_top_eV": 527.97, "binding_energy_from_the_valence_band_top_by_site_eV": {"O1": 528.32, "O2": 526.79, "O3": 528.26, "O4": 528.26, "O5": 527.94, "O6": 527.82, "O7": 528.16, "O8": 528.2}, "counted_from": "the valence band's top"}, "ground_state": {"method": "r²SCAN", "program": "dft", "energy_above_hull_meV_per_atom": 0, "magnetic_order": "none"}, "notes_on_the_results": {"notes": ["The same calculation in plain r²SCAN gives a mean of 529.50 eV. Part of that difference is the core's own, and alike in all of the element's crystals."]}, "run_times": {"this_property": ["HSE06 single point (27 atoms, 16 k-points): 21 s on 16 vCPUs (AMD EPYC).", "r²SCAN DFPT permittivity and Born charges with their ground state (27 atoms, 36 k-points, further k-points of its own for the field's response): 19 s on 16 vCPUs (AMD EPYC).", "pydefect, image-charge correction: 1 s on 4 vCPUs (Intel Xeon).", "HSE06 ΔSCF core-level binding energy from a ground state and a spin-polarised core-hole run, 8 runs (54 atoms, 8 k-points): 19 to 24 min each on 16 vCPUs (AMD EPYC), summing to 2.9 h.", "r²SCAN single point (27 atoms, 16 k-points): 14 s on 4 vCPUs (AMD EPYC).", "r²SCAN ΔSCF core-level binding energy from a ground state and a spin-polarised core-hole run, 8 runs (54 atoms, 8 k-points): 43 to 58 s each on 16 vCPUs (AMD EPYC), summing to 6.6 min.", "Together these used 48 vCPU-hours."]}}